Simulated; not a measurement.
{"formula": "YNi2Al", "space_group": "P6_3/mmc", "property": "relaxed structure and formation energy", "method": {"name": "r²SCAN", "program": "dft", "known_error": "On alloys and other crystals with few anions or none in our tests, it missed measured formation enthalpies by 0.05 eV per atom and volumes by 1.5% on average. Its competing phases and elements may have used any of our builds. Put on one zero, their energies agreed within 0.13 meV per atom in nine of ten, but about one magnetic run in fifty ended in another state."}, "notes": ["A learned potential took the relaxation's first steps, and DFT finished it. No distortion of lower symmetry was looked for, except any that an order of spins or orbitals brings, so the crystal may be unstable against one.", "The hull is built from a list of measured and predicted phases of these elements, in the same method. Most of those were relaxed by a learned potential and then loosely by DFT, which in a few left the potential's cell as it was.", "In our tests the cohesive energies of 22 transition metals missed by 0.4 eV per atom on average, and a compound carries its elements' errors in proportion.", "The states at the Fermi level are averaged over about 0.1 eV.", "The formation energy is relative to hcp Y (ferromagnetic in r²SCAN, unlike the real metal; the moments lower that metal by about 40 meV per Y atom), ferromagnetic fcc Ni and fcc Al."], "values": {"formation_energy_eV_per_atom": -0.558, "energy_above_hull_meV_per_atom": 5, "cohesive_energy_eV_per_atom": 4.81, "band_gap_eV": 0.0, "states_at_fermi_level_per_eV_per_atom": 0.52, "unenhanced_sommerfeld_coefficient_mJ_per_K2_per_mol_of_atoms": 1.22, "density_g_per_cm3": 5.86, "volume_Å3_per_atom": 16.51, "magnetic_order": "none", "dimensions_of_bonding": 3, "is_polar": false, "nearest_neighbours_Å": {"Ni–Al": 2.43, "Y–Ni": 2.77}, "neighbours": {"Y": "8 Ni (2 at 2.77 and 6 at 2.94 Å) and 6 Al at 3.27 Å", "Ni": "3 Al at 2.43 Å, 3 Ni at 2.59 Å and 4 Y (1 at 2.77 and 3 at 2.94 Å)", "Al": "6 Ni at 2.43 Å and 6 Y at 3.27 Å [distorted icosahedron]"}, "lowest_mixture_of_other_formulas": [{"formula": "Y3Ni6Al2", "space_group": "Im-3m", "share_of_atoms": 0.688, "formation_energy_eV_per_atom": -0.528, "structure_is_from": "the Materials Project"}, {"formula": "YNi3Al2", "space_group": "P6/mmm", "share_of_atoms": 0.188, "formation_energy_eV_per_atom": -0.611, "structure_is_by_analogy": true}, {"formula": "YNiAl2", "space_group": "Cmcm", "share_of_atoms": 0.125, "formation_energy_eV_per_atom": -0.681, "structure_is_from": "the Materials Project"}], "energy_above_that_mixture_meV_per_atom": 5}, "structure": {"cell": {"a": 4.116, "c": 9.003}, "sites": [["Y", "2c", "1/3", "2/3", 0.25], ["Ni", "4f", "1/3", "2/3", 0.5576], ["Al", "2a", 0, 0, 0]], "relaxed_in": "r²SCAN", "before_relaxation": {"source": "a calculated one from the Alexandria database", "space_group": "P6_3/mmc", "cell": {"a": 4.149, "c": 9.013}, "sites": [["Y", "2c", "1/3", "2/3", 0.25], ["Ni", "4f", "1/3", "2/3", 0.5596], ["Al", "2a", 0, 0, 0]]}}, "notes_on_the_results": {"notes": ["Learned potentials relaxed some other structures of this formula and put them higher, and DFT didn't calculate them. The nearest is in space group Fm-3m, and is estimated to lie about 130 meV per atom higher.", "The relaxed crystal is itself among the listed phases, one built by analogy with a form of YPd₂Al.", "No lower state came from starting with parallel spins."]}, "run_times": {"relaxation_and_ground_state": ["The learned potential PET-OMat, first guess at the structure, which DFT may not use (8 atoms): 8 s on 4 vCPUs (AMD EPYC).", "r²SCAN single point, 5 runs (8 atoms): from 7 s (324 k-points, light settings) to 12 s (864 k-points) on 4 vCPUs (AMD EPYC), summing to 48 s.", "r²SCAN relaxation (8 atoms, 405 k-points, 6 steps): 19 s on 4 vCPUs (AMD EPYC).", "r²SCAN relaxation (8 atoms, 864 k-points, 4 steps): 9 s on 16 vCPUs (AMD EPYC).", "r²SCAN single point with band energies (8 atoms, 500 k-points, bands at 158 k-points): 15 s on 4 vCPUs (AMD EPYC).", "Together these used 8.4 vCPU-minutes."]}}